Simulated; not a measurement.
{"formula": "C16H8F6O6S2", "space_group": "P-1", "property": "Bader charges", "method": {"name": "r²SCAN+rVV10, with Bader's analysis of the density", "program": "our DFT code", "known_error": "In our tests on over 100 crystals, our DFT code's and VASP's mean charges of an element differed by 0.01 e in the median, and by about 0.3 e at most, in perchlorates, where our DFT code's match a calculation with all the electrons."}, "notes": ["Sites are numbered by element in the order of the structure's list, and are given only where an element's atoms differ by 0.05 e or more.", "A Bader charge is not an oxidation state: in a salt it's usually smaller, and in an alloy it also counts how the atoms share the space.", "Our own script averages the atoms' charges, and gives any maximum of the density on a bond between two like atoms of a non-metal or metalloid to those atoms."], "caution": "The crystal's structure or ground state is in some doubt; see the notes after the results.", "structure": {"cell": {"a": 5.689, "b": 8.522, "c": 9.671, "alpha": 68.67, "beta": 73.46, "gamma": 76.16}, "sites": [["C", "2i", 0.0215, 0.2138, 0.1802], ["C", "2i", 0.0544, 0.229, 0.0254], ["C", "2i", 0.1589, 0.2924, 0.2227], ["C", "2i", 0.2247, 0.3238, 0.9195], ["C", "2i", 0.2986, 0.7816, 0.3633], ["C", "2i", 0.3332, 0.3948, 0.1127], ["C", "2i", 0.3686, 0.4135, 0.9544], ["C", "2i", 0.4672, 0.4812, 0.1545], ["H", "2i", 0.0563, 0.8327, 0.0076], ["H", "2i", 0.1154, 0.8611, 0.7364], ["H", "2i", 0.1362, 0.2799, 0.341], ["H", "2i", 0.4424, 0.4633, 0.2742], ["O", "2i", 0.2518, 0.347, 0.763], ["O", "2i", 0.2861, 0.2396, 0.5589], ["O", "2i", 0.3501, 0.0327, 0.8109], ["S", "2i", 0.369, 0.1942, 0.6961], ["F", "2i", 0.1792, 0.8914, 0.4377], ["F", "2i", 0.2088, 0.8149, 0.2411], ["F", "2i", 0.2705, 0.6244, 0.4546]], "relaxed_in": "r²SCAN+rVV10", "starting_structure": "a measured one from the Crystallography Open Database"}, "values": {"mean_charges_e": {"C": 0.28, "H": 0.08, "O": -1.31, "S": 3.33, "F": -0.67}, "charges_of_unlike_sites_e": {"C1": -0.01, "C2": 0.04, "C3": -0.02, "C4": 0.34, "C5": 1.91, "C6": 0.0, "C7": 0.02, "C8": -0.01, "O1": -1.24, "O2": -1.35, "O3": -1.34}, "mean_basin_volumes_Å3": {"C": 9.4, "H": 6.2, "O": 16.9, "S": 5.2, "F": 14.5}}, "ground_state": {"method": "r²SCAN+rVV10", "program": "our DFT code", "energy_above_hull_meV_per_atom": 304, "magnetic_order": "none"}, "notes_on_the_results": {"notes": ["The basins leave out 3% of the cell, where the density is under 0.001 electrons per bohr³.", "The remaining notes are on the crystal's structure and ground state.", "In our tests on crystals of molecules, so narrow a gap in r²SCAN+rVV10 was typically 25 to 40% narrower than HSE06's, which may itself be too narrow."]}, "run_times": {"this_property": ["Our DFT code, r²SCAN+rVV10 single point with Bader charges (38 atoms, 112 k-points): 23 s on 16 vCPUs (AMD EPYC)."]}}